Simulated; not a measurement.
{"property": "how strain changes a point defect's energies", "host": "zinc-blende CdTe", "formula": "CdTe", "defect": "Ag on a site of Cd", "symbol": "Ag_Cd", "method": "Plane-wave PAW DFT, in a supercell of 256 sites with one k-point away from Γ, Gaussian smearing of 0.01 eV and no symmetry, at 0 K and without vibrations, dispersion or spin–orbit coupling. Each charge starts from its own lowest site, structure and spin, which a search of many sites, rebonded shapes and random moves had found in r²SCAN and HSE06, without strain and with an older build. HSE06 relaxed the atoms to 0.005 eV/Å without strain, and to 0.01 at each strain of the series. DD-r²SCAN and r²SCAN each moved the atoms again, without strain. Each method has its own lattice and elastic constants, and its cutoff's middle is 390 eV in HSE06, 450 eV in DD-r²SCAN and 450 eV in r²SCAN. DD-r²SCAN is a dielectric-dependent global hybrid on r²SCAN, whose 13.3% of exact exchange is the inverse of r²SCAN's optical permittivity. Each relaxed cell was searched for lower electronic states, with an open shell's net spin held. A strained one starts from the unstrained structure and magnetic order, so another form may come lower under strain. Dipoles come from the stress less the perfect supercell's, averaged over the defect's own symmetry. Charged formation energies have Kumagai and Oba's correction, with r²SCAN's static permittivity and its slope in the strain. Their dipoles take the band edge's own slope, in place of the program's estimated offset.", "known_error": "Against measurements, and as a share of their mean size, HSE06 missed the volumes of 12 dopants in Si, Ge, GaAs and diamond by 20% on average, the pressure shifts of 16 levels in Si, Ge, GaAs and InP by 19%, and the traceless dipoles of 6 defects in Si and diamond by 26%, with every clear sign right. Most of those levels' shifts are largely the band's own. No other host was checked, and so no oxide or nitride.", "definitions": "Strain and stress are positive in tension. The conventional cell's a lies along x and its b in the plane of x and y, and tensors are listed as xx, yy, zz, yz, xz and xy. The elastic dipole is minus the formation energy's slope in the strain, with the atoms' chemical potentials fixed. The relaxation volume is that energy's slope in the pressure, where 1 Å³ is 6.24 meV/GPa. It's the crystal's change of volume at a fixed number of sites. An atom's listed neighbours are only its nearest, and may leave out bonds that are over about a tenth longer. A charged defect's values depend on where its electrons go, and have the Fermi level tied to the valence band's top unless they name the conduction band. Where a strain splits either edge, dipoles and slopes take its mean, while the series takes the highest valence state and the lowest conduction one. Under biaxial strain the crystal is a film on the named plane with a free face, and under uniaxial stress a bar along the named direction with free sides, both by linear elasticity. Slopes are for the printed orientation under each equivalent plane or direction. The series takes at each sign the one that lowers the energy most, as if the defect could turn. Each charge is oriented and turned by itself, so the difference of two charges' printed slopes needn't be a level's.", "notes": [], "host_crystal": {"space_group": "F-43m", "a_b_c_Å": {"DD-r²SCAN": [6.542, 6.542, 6.542], "r²SCAN": [6.557, 6.557, 6.557]}, "volume_per_atom_Å3": {"DD-r²SCAN": 34.99, "r²SCAN": 35.25}, "bulk_modulus_GPa": {"DD-r²SCAN": 42, "r²SCAN": 40}, "band_gap_eV": {"DD-r²SCAN": 1.83, "r²SCAN": 1.17}, "gap_under_pressure_meV_per_GPa": {"DD-r²SCAN": 83.7, "r²SCAN": 79.7}}, "states": [{"charge": 0, "net_spin_μB": 1, "elastic_dipole_eV": {"DD-r²SCAN": [-1.0, -3.7, -1.0, 0.0, 0.0, 0.0], "r²SCAN": [-1.2, -3.6, -1.2, 0.0, 0.0, 0.0]}, "relaxation_volume_Å3": {"DD-r²SCAN": -7.3, "r²SCAN": -7.9}}, {"charge": -1, "net_spin_μB": 0, "elastic_dipole_eV": {"DD-r²SCAN": [-1.8, -1.8, -1.8, 0.0, 0.0, 0.0], "r²SCAN": [-1.9, -1.9, -1.9, 0.0, 0.0, 0.0]}, "relaxation_volume_Å3": {"DD-r²SCAN": -7.0, "r²SCAN": -7.7}, "relaxation_volume_with_the_Fermi_level_at_the_conduction_band_Å3": {"DD-r²SCAN": -20.4, "r²SCAN": -20.5}}], "levels": [{"transition": "(0/-1)", "above_the_valence_band_eV": {"DD-r²SCAN": 0.26, "r²SCAN": 0.11}, "growth_of_its_distance_from_the_valence_band_meV_per_GPa": {"DD-r²SCAN": 2, "r²SCAN": 1}, "growth_of_its_distance_from_the_conduction_band_meV_per_GPa": {"DD-r²SCAN": 82, "r²SCAN": 79}}], "agreement_of_the_methods": "Each of the defect's volumes and slopes has 3 methods. Of the 11 that aren't close to zero, they differ on the sign of 2 (the uniaxial slope for the charge 0 on [1 1 0] and the uniaxial slope for the charge 0 on [1 0 1]), and their range is a median 25% of the largest size.", "run_times": ["HSE06 relaxation and search for lower states of the perfect supercell, in the DFT code (256 atoms): 171 s on one H100.", "HSE06 relaxation and search for lower states, in the DFT code, 2 runs (256 atoms): 177 to 322 s each on one H100.", "HSE06 relaxations and searches for lower states under strain of the perfect supercell, in the DFT code, 6 runs (256 atoms): 313 to 651 s each on one H100.", "HSE06 relaxations and searches for lower states under strain, in the DFT code, 2 runs (256 atoms): 1,323 to 1,991 s each on one H100.", "DD-r²SCAN relaxation and search for lower states of the perfect supercell, in the DFT code (256 atoms): 246 s on one H100.", "DD-r²SCAN relaxation and search for lower states, in the DFT code, 2 runs (256 atoms): 272 to 900 s each on one H100.", "r²SCAN relaxation and search for lower states of the perfect supercell, in the DFT code (256 atoms): 874 s on 32 vCPUs (Intel Xeon).", "r²SCAN relaxation and search for lower states, in the DFT code, 2 runs (256 atoms): 1,009 to 2,496 s each on 32 vCPUs (AMD EPYC 9755, Intel Xeon 6975P-C)."]}